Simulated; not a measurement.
{"formula": "RhV3S8", "space_group": "C2", "property": "relaxed structure and formation energy", "method": {"name": "r²SCAN+rVV10", "program": "dft", "known_error": "On layered crystals in our tests, it missed measured formation enthalpies by 0.08 eV per atom and volumes by 1.9% on average. Its competing phases and elements may have used any of our builds. Put on one zero, their energies agreed within 0.13 meV per atom in nine of ten, but about one magnetic run in fifty ended in another state."}, "notes": ["A learned potential took the relaxation's first steps, and DFT finished it. No distortion of lower symmetry was looked for, except any that an order of spins or orbitals brings, so the crystal may be unstable against one.", "The hull is built from a list of measured and predicted phases of these elements, in the same method. Most of those were relaxed by a learned potential and then loosely by DFT, which in a few left the potential's cell as it was.", "In our tests the cohesive energies of 22 transition metals missed by 0.4 eV per atom on average, and a compound carries its elements' errors in proportion.", "A label such as V1 counts that element's sites, in the structure's order.", "The formation energy is relative to fcc Rh, bcc V and orthorhombic S₈.", "Our list of phases has no other structure of this formula, so none was compared.", "r²SCAN+rVV10 can give a metal moments that are too large, or that the real one lacks, and can choose the wrong order."], "caution": "Some of these results are doubtful; see the notes after them.", "values": {"formation_energy_eV_per_atom": -0.911, "energy_above_hull_meV_per_atom": 44, "cohesive_energy_eV_per_atom": 4.68, "band_gap_eV": 0.0, "states_at_fermi_level_per_eV_per_atom": 0.02, "unenhanced_sommerfeld_coefficient_mJ_per_K2_per_mol_of_atoms": 0.06, "density_g_per_cm3": 3.87, "volume_Å3_per_atom": 18.33, "magnetic_order": "ferromagnetic", "kind_of_order_is_decided_in_this_method": false, "net_moment_μB_per_formula_unit": 2.0, "dimensions_of_bonding": 2, "is_polar": true, "nearest_neighbours_Å": {"V–S": 2.19, "Rh–S": 2.38}, "neighbours": {"Rh": "6 S at 2.38 Å and 3 V (1 at 2.87 and 2 at 2.93 Å) [RhS₆ octahedron, angles 82 to 102°]", "V1": "6 S (2 at 2.30, 2 at 2.36 and 2 at 2.43 Å), 1 Rh at 2.87 Å and 2 V at 2.94 Å [VS₆ octahedron, angles 80 to 107°]", "V2": "6 S at 2.19 to 2.59 Å, 1 Rh at 2.93 Å and 1 V at 2.94 Å [VS₆ octahedron, uneven bonds, angles 79 to 104°]", "S1, S2 and S4": "2 V at 2.26 to 2.45 Å and 1 Rh at 2.38 Å", "S3": "3 V (1 at 2.19, 1 at 2.36 and 1 at 2.59 Å)"}, "lowest_mixture_of_other_formulas": [{"formula": "V5S8", "space_group": "C2/m", "share_of_atoms": 0.602, "formation_energy_eV_per_atom": -1.218, "structure_is_from": "the Materials Project"}, {"formula": "Rh3S8", "space_group": "P2_1/c", "share_of_atoms": 0.306, "formation_energy_eV_per_atom": -0.525, "structure_is_by_analogy": true}, {"formula": "VS4", "space_group": "C2/c", "share_of_atoms": 0.093, "formation_energy_eV_per_atom": -0.661, "structure_is_from": "the Materials Project"}], "energy_above_that_mixture_meV_per_atom": 44}, "structure": {"cell": {"a": 11.338, "b": 6.522, "c": 7.067, "beta": 122.65}, "sites": [["Rh", "2a", 0, 0, 0], ["V", "2a", 0, 0.4399, 0], ["V", "4c", 0.2309, 0.2186, 0.0156], ["S", "4c", 0.0004, 0.23, 0.2616], ["S", "4c", 0.0166, 0.7249, 0.7945], ["S", "4c", 0.2462, 0.4616, 0.2426], ["S", "4c", 0.2464, 0.9539, 0.2341]], "relaxed_in": "r²SCAN+rVV10", "before_relaxation": {"source": "a calculated one from the Alexandria database", "space_group": "R-3m", "cell": {"a": 6.401, "c": 19.596}, "sites": [["Rh", "3a", 0, 0, 0], ["V", "9e", 0.5, 0, 0], ["S", "6c", 0, 0, 0.259], ["S", "18h", 0.1647, 0.8353, 0.5909]]}}, "notes_on_the_results": {"notes": ["The states at the Fermi level are averaged over about 0.1 eV. Its bands overlap so little that this average may be what gives it most of them, so they and the Sommerfeld coefficient are only rough.", "The crystal's relaxation began in space group R-3m with 12 atoms in the primitive cell, and didn't keep that symmetry.", "Through its 6 S, Rh shares edges with 6 V. Through its 6 S, each V shares edges with 2 Rh and 4 V.", "The strongest bonds, judged by their lengths, form layers, and the shortest contact between those is S–S at 3.37 Å.", "The magnetic order is undecided, since an order that lay near or below parallel spins in rougher runs has no final run on this structure.", "Any gap is under 0.05 eV, as the valence and conduction bands touch or nearly do.", "Its bands, in r²SCAN+rVV10, touch or overlap only slightly, and that functional can close a real gap."]}, "run_times": {"relaxation_and_ground_state": ["The learned potential PET-OMat, first guess at the structure, which DFT may not use (12 atoms): 9 s on 4 vCPUs (AMD EPYC).", "r²SCAN+rVV10 single point, 2 runs (12 atoms): 8 s (6×6×6 k-mesh, light settings) and 11 s (50 k-points, spin-polarised) on 4 vCPUs (AMD EPYC).", "r²SCAN+rVV10 single point, 16 runs (spin-polarised): from 6 s (12 atoms, 256 k-points, light settings) to 76 s (24 atoms, 100 k-points, light settings) on 16 vCPUs (AMD EPYC), summing to 6.6 min.", "r²SCAN+rVV10 relaxation, 10 runs (spin-polarised): from 11 s (12 atoms, 6×6×6 k-mesh, 4 steps) to 3.9 min (48 atoms, 60 k-points, 14 steps) on 16 vCPUs (AMD EPYC), summing to 11 min.", "r²SCAN+rVV10 single point with band energies, 6 runs (12 atoms, 400 k-points, spin-polarised): from 24 s (bands at 9 k-points) to 55 s (bands at 294 k-points) on 16 vCPUs (AMD EPYC), summing to 3.5 min.", "Together these used 5.7 vCPU-hours."]}}